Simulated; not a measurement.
{"fragment": "AlI3", "formula": "AlI3", "face": "γ-TiAl(110)", "about": "Part of a network of reactions for the thermal atomic layer deposition of TiAl on itself. The slab was cut from the crystal at rev-vdW-DF2's lattice (a = 2.808, c = 4.064 Å), and is 8.4 Å thick, with its lowest 57% of atoms held and Al outermost. Its indices are those of the usual four-atom cell, whose a is √2 times that one. In rev-vdW-DF2 it had the lowest surface energy, by only 1 to 3%, of 8 endings of 5 low-index faces that aren't polar, each in its smallest cell, at chemical potentials midway between those of the film's equilibria with its two neighbouring solids. In rev-vdW-DF2's tests of this slab with Cl, CO and an adatom, a finer k-mesh than the energies' moved an energy of adsorption by up to 0.02 eV (1.3%), a wider cell (where the site was the same) by 0.02 eV (1.4%), and more held layers by 0.09 eV (6.0%), where the percentages are of those energies' mean size. The film is taken to be this form of the crystal, though it may grow in another, or be amorphous. The clean slab has no moment in rev-vdW-DF2, but r²SCAN+rVV10 has a magnetic state that is 5 meV an atom lower, which isn't used.", "method": "Plane-wave PAW DFT. rev-vdW-DF2 made the structures and vibrations, from starts that learned potentials proposed, and r²SCAN+rVV10, optB88-vdW and RPBE are single points on those structures. optB88-vdW is close kin to rev-vdW-DF2, so their agreement shows little, and RPBE has no dispersion, so it binds large fragments too weakly. A star marks what is adsorbed. Each fragment is alone in its cell on a clean face, where a film that grows is crowded and rough. Energies are electronic, with no zero-point energy unless they say so. The slab is Al48Ti36, with its lowest 48 atoms held, in a cell of 1.37 nm² by 25 Å, with a dipole correction. Its k-mesh is 2×2 shifted for structures and 3×3 for energies, which are extrapolated from a Gaussian smearing of 0.2 eV. Each energy had a search for lower electronic states. rev-vdW-DF2's also tested for a magnet, and the other methods have spin only where it found one. Free molecules and solids were relaxed in rev-vdW-DF2 too, in cells and meshes of their own, and each method has one cutoff for them and the slab. Atoms count as bonded within 1.22 times the sum of their covalent radii plus 0.1 Å, and hollows of different stacking aren't told apart. Wavenumbers are with the slab held still, so by the reduced mass the stretch of a bond to one of its atoms is too low, by up to about half where that atom is much the lighter.", "search": "The learned potential PET-MAD relaxed 112 starts, which were made by bringing the free molecule down onto the face, and as that could put its centre on the slab, 48 more that were docked. It then tried 64 changes to the lowest. Another learned potential relaxed 144 more starts. DFT relaxed 5 of the proposed structures.", "known_errors": ["Against 9 binding energies of H, O and small molecules on Ru, Rh and Ir, derived from measurements, the mean absolute error was 0.33 eV (29% of the mean size) in rev-vdW-DF2, 0.49 (43%) in r²SCAN+rVV10, 0.33 (29%) in optB88-vdW and 0.29 (25%) in RPBE. In rev-vdW-DF2, all of them were too strong. RPBE's error is mostly that of NH₃ and two alkanes, which it binds too weakly or not at all. In rev-vdW-DF2, 7 differences between them of over 0.2 eV (0.61 on average) were 25% off, and 100% had the right sign. So rev-vdW-DF2 missed our pass mark (0.2 eV and 25%, with differences under 50% off and 85% right in sign). Trends between faces are barely tested. No measured case had a halogen, a precursor or a large ligand, or was on Mo or a compound.", "In all 26 whole reactions that were checked against tabulated enthalpies (of metal halides, carbonyls and RuO₄), all four methods put the way from the gaseous precursor to the film too far uphill, by a mean 1.6 to 1.9 eV a molecule (47% to 57% of the mean size). Their spread doesn't show this error, and how it's shared among the steps is unknown.", "A random 75 early fragments were searched again, about three times as hard and from another seed. In rev-vdW-DF2 that found a state over 0.1 eV lower (3% of a mean formation energy) in 6 of them, by at most 0.8 eV. The larger ones among them had had about 50 to 65 starts on PET-MAD, where later ones have 112."], "first_starts_that_became_something_else_on_PET-MAD": {"AlI2* + I*": 31, "AlI* + 2 I*": 1}, "outcome": "No minimum was found in which it stays whole. In rev-vdW-DF2 the lowest of its starts relaxed to AlI2* + I*.", "run_times": ["a search for a fragment's poses with the learned potential PET-MAD (88 atoms): 600 s on 16 vCPUs (AMD EPYC).", "relaxations with a learned potential, and not DFT (88 atoms): 15 s on one shared H100.", "rev-vdW-DF2 relaxation of a slab, 6 runs (84 to 88 atoms): 24 to 170 s each on 16 vCPUs (AMD EPYC).", "rev-vdW-DF2 single point on a slab, with a search for lower electronic states, 2 runs (84 atoms): 22 to 260 s each on 16 vCPUs (AMD EPYC).", "r²SCAN+rVV10 single point on a slab, with a search for lower electronic states (84 atoms): 85 s on 16 vCPUs (AMD EPYC).", "optB88-vdW single point on a slab, with a search for lower electronic states (84 atoms): 35 s on 16 vCPUs (AMD EPYC).", "RPBE single point on a slab, with a search for lower electronic states (84 atoms): 26 s on 16 vCPUs (AMD EPYC)."]}